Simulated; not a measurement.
{"formula": "Ca2Ge", "space_group": "Fm-3m", "property": "point defect", "of": {"defect": "As on Ge's site"}, "method": {"name": "HSE06 supercell at one k-point, with the atoms held where r²SCAN left them after a search in PBEsol, and corrected for its size", "program": "VASP 6.6.1, with our DFT code for the band gap and the permittivities, and pydefect 0.10.1 for the correction"}, "notes": ["Charges from +1 to −1 were calculated, in a supercell of 48 atoms whose images lie 12.4 Å apart. There, at one mean-value k-point, away from Γ, VASP relaxed nine defect structures with PBEsol, and then, with r²SCAN, the best at each charge that the defect held. A relaxation stops, often at its first step in the second functional, once it is predicted to gain under 4 meV more in the first or 8 meV in the second, and that gain is counted. One that runs out of steps may have up to 50 meV left. The size correction (after Kumagai and Oba) uses a static permittivity of 15.9.", "Only the nearest neighbours are listed, so longer bonds may be left out.", "A shallow level's depth isn't the hybrid's own, since the model takes its mass and permittivity from the study in r²SCAN."], "caution": "Some of these results are doubtful; see the notes after them.", "values": {"host_band_gap_eV": 1.03, "stable_charges": [1, 0], "transition_levels": [{"charges": "+1/0", "above_valence_band_eV": 1.01, "below_conduction_band_eV": 0.02, "kind": "shallow donor"}]}, "structure": {"cell": {"a": 7.172}, "sites": [["Ca", "8c", 0.25, 0.25, 0.25], ["Ge", "4a", 0, 0, 0]], "relaxed_in": "r²SCAN", "starting_structure": "a calculated one from the Materials Project"}, "ground_state": {"method": "r²SCAN", "program": "our DFT code", "energy_above_hull_meV_per_atom": 0, "magnetic_order": "none"}, "notes_on_the_results": {"notes": ["VASP then ran HSE06 on two of the defect's structures and on the perfect cell, with the atoms held. Those are the states that were stable in r²SCAN or might become so, and the hybrid hasn't tested any other charge. The valence-band top is the perfect cell's highest level, moved by r²SCAN's step from its k-point to the true top, and the gap of 1.0 eV is HSE06's by our DFT code.", "As the Fermi level rises through the gap, the defect's charge goes from +1 to 0. (+1/0) is shallow: no deeper state of its electron was found, and a hydrogen-like model with a calculated band mass of 0.45 free-electron masses binds it by roughly 0.024 eV. No negative state was found to be stable in the gap.", "Counting from the valence-band top, the study from r²SCAN's energies, in the same gap, has (+1/0) shallow, about 0.024 eV from the conduction-band bottom by a hydrogen-like model.", "At a charge of +1, it has 8 Ca at 3.14 Å, where Ge had 8 Ca at 3.11 Å.", "In HSE06 some of the charge is in a band at a charge of 0, so that state is left out.", "At a charge of −1 the extra electrons spread widely from each of the search's usual starting structures that settled in PBEsol, whose conduction band lies too low. So three distorted starting structures were relaxed again at a k-point where that band lies 0.34 eV higher. None gave a settled structure with those electrons localised in the gap. A DX centre isn't ruled out.", "These further numbers aren't settled. A state at a charge of 0 isn't counted, since some of the charge is in a band. If it is counted, then by HSE06's own states, at +1 and 0, (+1/0) lies 0.03 eV inside the conduction band. The energy of so spread an electron depends on the cell. At its one k-point, the perfect crystal's lowest empty level lies 0.32 eV above the conduction-band bottom, and the electron gains up to 0.09 eV by exchange with itself.", "The remaining notes are on the crystal's structure and ground state.", "At its size, the gap in r²SCAN is typically 20 to 40% too narrow, by our tests, and can be under half the real one."], "on_the_method": {"known_error": "Twenty donors' levels were 0.13 eV from measured ones on average, but the eight deeper than 0.1 eV were 0.3 off and the worst 1.2."}}, "run_times": {"this_property": ["Our DFT code, r²SCAN single point (3 atoms, 5×5×5 k-mesh): 4 s on 4 vCPUs (Intel Xeon).", "Our DFT code, HSE06 single point with band energies (3 atoms, 6×6×6 k-mesh, bands at 2 k-points): 12 s on 16 vCPUs (Intel Xeon).", "Our DFT code, r²SCAN single point with band energies (3 atoms, 6×6×6 k-mesh, bands at 4 k-points): 5 s on 4 vCPUs (Intel Xeon).", "Our DFT code, r²SCAN DFPT Γ-point phonons, permittivity and Born charges with their ground state (3 atoms, 6×6×6 k-mesh, further k-points of its own for the field's response): 25 s on 4 vCPUs (Intel Xeon).", "pydefect, finite-size charge corrections, 9 runs: 2 to 4 s each on 4 vCPUs, summing to 20 s.", "Its runs, timed or not, include those on the perfect crystal, and the semilocal search for the defect's structures."]}}